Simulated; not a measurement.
{"formula": "Cu2CdSnTe2Se2", "space_group": "Fmm2", "property": "electronic permittivity and Born charges", "method": {"name": "HSE06 perturbation theory, with the ions held, on the structure from r²SCAN+rVV10", "program": "dft", "known_error": "In our tests of HSE06 on 19 crystals without moments, the electronic permittivity was typically 2% from the measured one, and at worst 35% too low."}, "notes": ["HSE06, or a U, can also open a gap in a crystal that is really a metal, and an insulator's response then doesn't apply to it.", "The structure's stability wasn't tested in HSE06.", "The remaining notes are on the crystal's structure and ground state.", "The ground state's two gaps alone don't show whether spin–orbit coupling has inverted the bands.", "r²SCAN+rVV10 puts Cu's and Ag's filled d levels too high, so such a compound's gap is typically 0.6 to 1.1 eV too narrow, and can close."], "caution": "Some of these results are doubtful; see the notes after them.", "values": {"electronic_permittivity": null, "refractive_index": null, "principal_refractive_indices": null, "birefringence": null, "reflectance_below_the_gap": null, "electronic_polarisability_Å3_per_formula_unit": null, "electronic_permittivity_tensor": null, "born_charges_e": null}, "structure": {"cell": {"a": 8.509, "b": 8.541, "c": 11.839}, "sites": [["Cu", "8b", 0.25, 0.25, 0], ["Cd", "4a", 0, 0, 0.2267], ["Sn", "4a", 0, 0, 0.7333], ["Te", "8c", 0, 0.2505, 0.881], ["Se", "8d", 0.242, 0, 0.5982]], "relaxed_in": "r²SCAN+rVV10", "starting_structure": "a calculated one from the Open Quantum Materials Database"}, "ground_state": {"method": "r²SCAN+rVV10", "program": "dft", "energy_above_hull_meV_per_atom": 32, "magnetic_order": "none"}, "notes_on_the_results": {"notes": ["The numbers that follow are only as calculated, and are too unsure to count as results. The response to a field didn't converge with the k-points of our usual mesh, and no finer one was run. The DFT code puts the error of ε∞ at 6.7.", "Electronic permittivity ε∞, with the ions held: 9.05 along a, 9.70 along b and 10.15 along c, with a mean of 9.63. Well below the gap and above the vibrations, the mean gives a refractive index of 3.104, and the birefringence is 0.177.", "Born charges in e, as means over directions: Cu +0.88, Cd +2.40 (principal values +2.13, +2.42 and +2.64), Sn +2.84, Te −1.52 (principal values −2.15, −1.51 and −0.90), Se −1.98 (principal values −2.68, −1.70 and −1.56).", "The crystal has no gap in r²SCAN+rVV10, and a separate run found one of 0.49 eV in HSE06. Band gap in HSE06, with spin–orbit coupling: 0.37 eV, against 0.49 eV without it.", "Where the gap without exact exchange is narrow or closed, as it is here, HSE06's electronic permittivity can be far off."]}, "run_times": {"this_property": ["HSE06 single point (8 atoms, 45 k-points): 27 s on 16 vCPUs (AMD EPYC).", "HSE06 DFPT permittivity and Born charges with their ground state (8 atoms, 45 k-points, 144-point k-mesh for the field's response in a reduced basis, 2×2×2 k-mesh for the exact exchange in that response): 73 min on 32 vCPUs (Intel Xeon).", "Together these used 39 vCPU-hours."]}}